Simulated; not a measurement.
{"formula": "Ti2Se2S", "space_group": "R-3m", "property": "relaxed structure and formation energy", "method": {"name": "r²SCAN+rVV10", "program": "dft", "known_error": "On layered crystals in our tests, it missed measured formation enthalpies by 0.08 eV per atom and volumes by 1.9% on average. Its competing phases and elements may have used any of our builds. Put on one zero, their energies agreed within 0.13 meV per atom in nine of ten, but about one magnetic run in fifty ended in another state."}, "notes": ["A learned potential took the relaxation's first steps, and DFT finished it. No distortion of lower symmetry was looked for, except any that an order of spins or orbitals brings, so the crystal may be unstable against one.", "The hull is built from a list of measured and predicted phases of these elements, in the same method. Most of those were relaxed by a learned potential and then loosely by DFT, which in a few left the potential's cell as it was.", "In our tests the cohesive energies of 22 transition metals missed by 0.4 eV per atom on average, and a compound carries its elements' errors in proportion.", "The states at the Fermi level are averaged over about 0.1 eV.", "The formation energy is relative to ω-Ti (lower in r²SCAN+rVV10 than its usual form), trigonal Se and orthorhombic S₈.", "Our list of phases has no other structure of this formula, so none was compared."], "structure": {"cell": {"a": 3.527, "c": 26.632}, "sites": [["Ti", "6c", 0, 0, 0.3852], ["Se", "6c", 0, 0, 0.2237], ["S", "3a", 0, 0, 0]], "relaxed_in": "r²SCAN+rVV10", "before_relaxation": {"source": "a calculated one from the Alexandria database", "space_group": "R-3m", "cell": {"a": 3.535, "c": 27.934}, "sites": [["Ti", "6c", 0, 0, 0.3827], ["Se", "6c", 0, 0, 0.2277], ["S", "3a", 0, 0, 0]]}}, "values": {"formation_energy_eV_per_atom": -1.406, "energy_above_hull_meV_per_atom": 73, "cohesive_energy_eV_per_atom": 5.07, "band_gap_eV": 0.0, "states_at_fermi_level_per_eV_per_atom": 0.4, "unenhanced_sommerfeld_coefficient_mJ_per_K2_per_mol_of_atoms": 0.93, "density_g_per_cm3": 4.96, "volume_Å3_per_atom": 19.12, "magnetic_order": "none", "dimensions_of_bonding": 2, "is_polar": false, "nearest_neighbours_Å": {"Ti–S": 2.46, "Ti–Se": 2.55}, "neighbours": {"Ti": "3 S at 2.46 Å and 3 Se at 2.55 Å [TiS₃Se₃ octahedron]", "Se": "3 Ti at 2.55 Å", "S": "6 Ti at 2.46 Å"}, "shortest_distances_of_other_pairs_Å": {"Ti–Ti": 3.43}, "lowest_mixture_of_other_formulas": [{"formula": "Ti5Se8", "space_group": "C2/m", "share_of_atoms": 0.473, "formation_energy_eV_per_atom": -1.369, "structure_is_by_analogy": true}, {"formula": "Ti2S3", "space_group": "Cc", "share_of_atoms": 0.273, "formation_energy_eV_per_atom": -1.67, "structure_is_by_analogy": true}, {"formula": "Ti3Se3S", "space_group": "P6_3/m", "share_of_atoms": 0.255, "formation_energy_eV_per_atom": -1.479, "structure_is_from": "our own calculations"}], "energy_above_that_mixture_meV_per_atom": 73}, "notes_on_the_results": {"notes": ["Through its 3 Se and 3 S, Ti shares edges with 9 Ti, and corners with 3 Ti (Ti–S–Ti 180°).", "The strongest bonds, judged by their lengths, form layers, and the shortest contact between those is Se–Se at 3.66 Å.", "No lower state came from starting with parallel or opposed spins."]}, "run_times": {"relaxation_and_ground_state": ["The learned potential PET-MAD, first guess at the structure, which DFT may not use (5 atoms): 12 s on 4 vCPUs (AMD EPYC).", "r²SCAN+rVV10 single point, 9 runs: from 7 s (5 atoms, 100 k-points, spin-polarised) to 14 s (10 atoms, 200 k-points, spin-polarised, light settings) on 4 vCPUs (AMD EPYC), summing to 89 s.", "r²SCAN+rVV10 single point, 2 runs (10 atoms, 216 k-points, spin-polarised, light settings): 8 to 11 s each on 16 vCPUs (AMD EPYC).", "r²SCAN+rVV10 relaxation (5 atoms, 432 k-points, 7 steps): 15 s on 4 vCPUs (AMD EPYC).", "r²SCAN+rVV10 relaxation (5 atoms, 1,024 k-points, 5 steps): 10 s on 16 vCPUs (AMD EPYC).", "r²SCAN+rVV10 single point with band energies (5 atoms, 578 k-points, bands at 267 k-points): 10 s on 16 vCPUs (AMD EPYC).", "Together these used 18 vCPU-minutes."]}}